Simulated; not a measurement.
{"formula": "Ca2Ni2RhGe2", "space_group": "Pmma", "property": "optical response and colour of a metal", "method": {"name": "r²SCAN", "program": "dft", "known_error": "In our tests on 21 metals, its reflectance near 633 nm missed the measured one by 4 percentage points in the median, but by 19 to 28 in copper, TiN and AuAl₂, and in an earlier test by 38 in VN."}, "notes": ["The spectrum is that of independent particles, without local fields or spin–orbit coupling. The free electrons' damping isn't calculated, but taken as 0.1 eV. The transitions between bands are smeared by 0.1 eV, and their lifetimes, which would smooth peaks and dips, are left out.", "A reflectance is a flat surface's at normal incidence, and the colour is that of its mirror reflection in daylight. They and ε are means over polarisations. The film is free-standing and has that mean ε, and the sunlight is AM1.5G. The sphere is far smaller than the wavelength, and a value for a range is a mean over photon energy.", "The lowest plasmon is taken as the first energy at which ε₁ rises through zero with an ε₂ under 2, or under 5 if that zero is sharp. The strongest peak of energy loss can lie far higher. Over 8 eV ε₁ often grazes zero, so the plasmon can be many eV wide, and another zero could have counted. Its energy hasn't been tested against measurement."], "structure": {"cell": {"a": 9.136, "b": 4.056, "c": 6.954}, "sites": [["Ca", "2a", 0, 0, 0], ["Ca", "2f", 0.25, 0.5, 0.3374], ["Ni", "4j", 0.0676, 0.5, 0.6562], ["Rh", "2e", 0.25, 0, 0.6855], ["Ge", "2c", 0, 0, 0.5], ["Ge", "2f", 0.25, 0.5, 0.899]], "relaxed_in": "r²SCAN", "starting_structure": "a calculated one, made by putting other elements into a structure from the Materials Project or the Crystallography Open Database and relaxing it with the learned potential PET-OMat"}, "values": {"unscreened_plasma_energy_of_free_electrons_eV": 2.44, "least_unscreened_plasma_energy_over_polarisations_eV": 1.33, "polarisation_of_plasmon_and_onset": "along b", "lowest_plasmon_eV": 13.7, "interband_onset_eV": null, "reflectance_percent": {"450 nm": 50, "550 nm": 53, "633 nm": 56, "650 nm": 56}, "permittivity_at_633_nm": {"ε1": -4.3, "ε2": 16}, "interband_ε2": {"0.5 eV": 44, "0.75 eV": 43, "1 eV": 45, "1.25 eV": 36, "1.5 eV": 24, "2 eV": 15, "3 eV": 8.5, "5 eV": 5.0}, "plasmonic_quality_−ε1/ε2_at_633_nm": 0.27, "colour_CIELAB": {"L*": 78, "a*": 2, "b*": 3, "C*": 4}, "sunlight_absorbed_by_an_opaque_piece_percent": 42, "daylight_through_a_10_nm_film_percent": 32, "width_of_hyperbolic_range_eV": 0.0, "absorption_of_a_small_sphere_in_water_um2_per_um3": {"400 to 700 nm": 23, "700 to 1350 nm": 5.1}, "mean_interband_ε2_from_800_to_2500_nm": 39}, "ground_state": {"method": "r²SCAN", "program": "dft", "energy_above_hull_meV_per_atom": 39, "magnetic_order": "none"}, "notes_on_the_results": {"notes": ["The free electrons' plasma energy is 2.44 eV (2.3 along a, 3.3 along b and 1.3 along c). The plasmon is given for light polarised along b, where the crystal conducts best. That polarisation's ε₁ first rises through zero at 0.41 eV, but with an ε₂ of 58 that is too damped to count as a plasmon. The lowest zero that is sharp, or has little loss, is the plasmon at 13.70 eV.", "For light polarised along b, the ε₂ of the transitions between bands is already over 1 at 0.3 eV, the lowest energy that is looked at, so no onset is given. A clear window, in which it stays under 1 just above the plasmon, is looked for only where the plasmon lies under 5 eV.", "At 633 nm, depending on the polarisation, it reflects 59% along a, 57% along b and 52% along c, a contrast of 7 points.", "Between 0.5 and 5 eV, a small sphere of it in water absorbs with its most prominent peak at 3.76 eV, where its cross-section for each volume is 65 μm² per μm³ and ε is −1.9 + 4.4i for the polarisation that absorbs most. The sphere's plasmon needs ε₁ near −3.5 and a small ε₂.", "From 3.19 eV to 4.12 eV, ε₁ is negative for one polarisation and positive for another, and that is the widest of several such stretches. But to count as hyperbolic it has to be larger in size than ε₂ in both, and no such range is 0.05 eV wide. Within that stretch it comes nearest at 3.44 eV, where ε is −2.6 + 6.0i along a, −3.7 + 5.7i along b and 1.3 + 7.0i along c."]}, "run_times": {"this_property": ["r²SCAN single point with independent-particle optics (14 atoms, 240 k-points, 120-point k-mesh for the optics, 229 bands, k·p interpolation between the k-points): 3.2 min on 4 vCPUs (AMD EPYC)."]}}